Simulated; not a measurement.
{"formula": "Y2RuGa4Ge2", "space_group": "I4/mmm", "property": "Bader charges", "method": {"name": "r²SCAN, with Bader's analysis of the density", "program": "our DFT code", "known_error": "In our tests on over 100 crystals, our DFT code's and VASP's mean charges of an element differed by 0.01 e in the median, and by about 0.3 e at most, in perchlorates, where our DFT code's match a calculation with all the electrons."}, "notes": ["A Bader charge is not an oxidation state: in a salt it's usually smaller, and in an alloy it also counts how the atoms share the space.", "Our own script averages the atoms' charges, and gives any maximum of the density on a bond between two like atoms of a non-metal or metalloid to those atoms.", "Electrons between the atoms, as in an electride, count as an atom's unless the density has a maximum there."], "values": {"mean_charges_e": {"Y": 1.6, "Ru": -1.01, "Ga": 0.15, "Ge": -1.39}, "mean_basin_volumes_Å3": {"Y": 16.2, "Ru": 19.4, "Ga": 16.2, "Ge": 28.9}}, "structure": {"cell": {"a": 4.217, "c": 19.625}, "sites": [["Y", "4e", 0, 0, 0.1798], ["Ru", "2a", 0, 0, 0], ["Ga", "8g", 0, 0.5, 0.0685], ["Ge", "4e", 0, 0, 0.3305]], "relaxed_in": "r²SCAN", "starting_structure": "a calculated one, made by putting other elements into a structure from the Materials Project or the Crystallography Open Database and relaxing it with the learned potential PET-OMat"}, "ground_state": {"method": "r²SCAN", "program": "our DFT code", "energy_above_hull_meV_per_atom": 13, "magnetic_order": "none"}, "run_times": {"this_property": ["Our DFT code, r²SCAN single point with Bader charges (9 atoms, 576 k-points): 39 s on 4 vCPUs (AMD EPYC)."]}}